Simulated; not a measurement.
{"formula": "CaMg3GeN4", "space_group": "Cm", "property": "point defect", "of": {"defect": "O on N's site", "site": ["N", "2a", 0.7257, 0, 0.333]}, "method": {"name": "HSE06 supercell at one k-point, with the atoms held where r²SCAN left them after a search in PBEsol, and corrected for its size", "program": "VASP 6.6.1, with our DFT code for the band gap and the permittivities, and pydefect 0.10.1 for the correction"}, "notes": ["Only the nearest neighbours are listed, so longer bonds may be left out.", "The remaining notes are on the crystal's structure and ground state.", "The gap in r²SCAN is typically 20 to 30% too narrow, by our tests."], "caution": "Some of these results are doubtful; see the notes after them.", "values": {"host_band_gap_eV": 2.32, "stable_charges": null, "transition_levels": [{"charges": "+1/-1", "above_valence_band_eV": null, "below_conduction_band_eV": null}]}, "structure": {"cell": {"a": 11.378, "b": 3.296, "c": 8.249, "beta": 131.99}, "sites": [["Ca", "2a", 0, 0, 0], ["Mg", "2a", 0.1413, 0, 0.7886], ["Mg", "2a", 0.3381, 0, 0.5367], ["Mg", "2a", 0.7895, 0, 0.152], ["Ge", "2a", 0.5856, 0, 0.3785], ["N", "2a", 0.1395, 0, 0.5378], ["N", "2a", 0.3815, 0, 0.1127], ["N", "2a", 0.5566, 0, 0.8377], ["N", "2a", 0.7257, 0, 0.333]], "relaxed_in": "r²SCAN", "starting_structure": "a calculated one, made by putting other elements into a structure from the Materials Project or the Crystallography Open Database and relaxing it with the learned potential PET-OMat"}, "ground_state": {"method": "r²SCAN", "program": "our DFT code", "energy_above_hull_meV_per_atom": 47, "magnetic_order": "none"}, "notes_on_the_results": {"notes": ["Charges from +1 to −1 were calculated, in a supercell of 72 atoms whose images lie 10.6 Å apart. There, at one mean-value k-point, away from Γ, VASP relaxed 13 defect structures with PBEsol, and then, with r²SCAN, the best at each charge that the defect held. A relaxation stops, often at its first step in the second functional, once it is predicted to gain under 4 meV more in the first or 8 meV in the second, and that gain is counted. One that runs out of steps may have up to 50 meV left. The size correction (after Kumagai and Oba) uses a static permittivity of 10.5 to 15.8 by axis. Of three sites it is on the one that is lowest at a charge of +1, by 0.24 and 0.75 eV in PBEsol. Its other charges were started only there, and on another site its levels may differ. Of the four sites that N has, only three were calculated.", "VASP then ran HSE06 on two of the defect's structures and on the perfect cell, with the atoms held. Those are the states that were stable in r²SCAN or might become so, and the hybrid hasn't tested any other charge. The valence-band top is the perfect cell's highest level, moved by r²SCAN's step from its k-point to the true top, and the gap of 2.3 eV is HSE06's by our DFT code.", "As the Fermi level rises through the gap, the defect's charge seems to go from +1 to −1. (+1/−1) isn't settled: at a charge of 0, the search for a trapped electron found only one that has at most a quarter of its orbital on any one atom, and whose depth this method can't give. Whatever that state's energy, the charges +1 and −1 cross 2.21 eV above the valence-band top and 0.11 eV below the conduction-band bottom, so the donor level is at least that deep. The charge of −1 may not be stable at all, since the state at a charge of 0 may lie lower.", "Counting from the valence-band top, the study from r²SCAN's energies, in the same gap, has (+1/−1) unsettled at 2.17 eV.", "At a charge of +1, it has 1 Ge at 1.97 Å and 3 Mg at 2.04 to 2.07 Å, where N had 1 Ge at 1.87 Å, 3 Mg at 2.07 Å and 2 Ca at 2.72 Å (of which 2 Ca are now 2.97 Å away). At a charge of −1, it has 3 Mg at 1.93 to 1.98 Å and 2 Ca at 2.69 Å, where N had 1 Ge at 1.87 Å, 3 Mg at 2.07 Å and 2 Ca at 2.72 Å (of which 1 Ge is now 3.08 Å away), and lies 0.3 Å off the site, and one Ge atom has moved 0.9 Å away from the defect's site.", "The remaining notes are on the crystal's structure and ground state.", "The crystal lies 47 meV per atom above another structure of this formula, one built by analogy with a form of CaMg₃SiN₄, in space group I4_1/a."], "on_the_method": {"known_error": "Twenty donors' levels were 0.13 eV from measured ones on average, but the eight deeper than 0.1 eV were 0.3 off and the worst 1.2."}}, "run_times": {"this_property": ["Our DFT code, r²SCAN single point (9 atoms, 81 k-points): 13 s on 4 vCPUs (Intel Xeon).", "Our DFT code, HSE06 single point with band energies (9 atoms, 81 k-points, bands at 2 k-points): 62 s on 16 vCPUs (Intel Xeon).", "Our DFT code, r²SCAN single point with band energies (9 atoms, 192 k-points, bands at 4 k-points): 18 s on 4 vCPUs (Intel Xeon).", "Our DFT code, r²SCAN DFPT Γ-point phonons, permittivity and Born charges with their ground state (9 atoms, 144 k-points, further k-points of its own for the field's response): 4.3 min on 4 vCPUs (Intel Xeon Platinum 8259CL).", "pydefect, finite-size charge corrections, 17 runs: 2 to 3 s each on 4 vCPUs, summing to 35 s.", "Its runs, timed or not, include those on the perfect crystal, and the semilocal search for the defect's structures."]}}